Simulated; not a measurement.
{"property": "adsorption energy", "adsorbate": "HNMe2", "adsorbate_name": "dimethylamine", "adsorbate_formula": "C2H7N", "surface": "Ru(0001), with a quarter layer of O in hcp hollows (2×2)", "series": ["Adsorption of ammonia and the methylamines on Ru(0001), with a quarter layer of O in hcp hollows (2×2), changing the number of methyl groups", "Adsorption of the secondary amines on Ru(0001), with a quarter layer of O in hcp hollows (2×2), changing the alkyl groups", "Adsorption of HNMe2 on metals with adsorbed O, changing the metal, with its usual cover of O", "Adsorption of HNMe2 on the metals, nitrides and oxides that meet in selective deposition, changing the surface", "Adsorption of HNMe2 on Ru(0001), changing how the surface is ended"], "definition": "The energy of the slab with one adsorbate, less those of the relaxed clean slab and the free adsorbate, so that a negative one means binding. It has no zero-point, thermal or spin–orbit term.", "method": "Plane-wave PAW DFT, with a dipole correction and Gaussian smearing of 0.2 eV, extrapolated to none. r²SCAN+rVV10 relaxed the slabs at a cutoff of 570 eV with a shifted 2×2 mesh, and their energies are single points with a shifted 3×3 mesh. rev-vdW-DF2 and vdW-DF2 each relaxed the lowest structure and its references again, with no search of its own (so a looser form may be lower in it) and with the slab scaled to its own lattice, at 510 eV (570 for vdW-DF2). The free adsorbate is in a box, at Γ with 0.01 eV of smearing, relaxed from a conformer that the learned potential OrbMol chose. The DFT code's cutoffs are the middle of a smooth edge, and its single points have its search for lower electronic states. The slab's runs have no spin.", "slab": "The slab was cut from the bulk crystal, with 4 atomic layers. The lowest 2 are held at the bulk's places. Its cell has 64 Ru and 4 O, and one adsorbate on one side, which is 0.99 per nm².", "search": "The learned potential PET-MAD with D3 and another learned potential proposed poses from 240 starts and 48 further moves. DFT took a few steps in 10 trials, and went on to relax 4. The search was for the whole molecule, and didn't look for its reactions, whose products may lie much lower. Starts were put in contact, so a barrier may lie between the gas and a structure here.", "known_errors": "This sort of face wasn't checked against measurements. On others r²SCAN+rVV10 mostly bound small adsorbates too strongly, with mean errors of 23% for atoms, radicals and CO on bare metals, 31% for other molecules there and 41% on bare conducting compounds. Against the RPA on its own structures, on Cu, Ru, Mo and TiN, r²SCAN+rVV10 bound molecules more strongly by 0.42 eV on average (44%, in 38 cases), and atoms and radicals by 0.45 eV (12%, in 17). rev-vdW-DF2 did so by 21% and 13%. In 70 random cases, two searches that were at least as thorough as this one differed by over 0.05 eV in five (by up to 1.2 eV, or about 50%), and in a sixth only one of them found a minimum with the molecule whole. So a lower structure is missed in a few per cent or more. In 25 cases, 1.3 to 2 times the area moved the energy by 0.02 eV on average (1%), and 0.19 at most. On ten metallic faces two more held layers moved CO's and O's energies by 0.06 eV on average (2%), and by 0.13 at most.", "adsorption_energy_eV": {"r²SCAN+rVV10": -1.67, "rev-vdW-DF2": -1.49, "vdW-DF2": -1.19}, "agreement": "The 3 functionals agree on the sign. They span 0.48 eV, or 29% of r²SCAN+rVV10's value.", "log10_of_the_desorption_rate_per_s": {"about": "Only an estimate, which takes the binding energy for the barrier. Its prefactor of 1e16 per second is assumed, and could be off by two or three powers of ten. Each 0.1 eV of error in the energy is about another, and r²SCAN+rVV10 mostly binds too strongly, so the true rate is probably higher, and may lie outside the range. A reaction may come first.", "150 °C": {"r²SCAN+rVV10": -4, "range_over_the_functionals": [-4, 2]}, "300 °C": {"r²SCAN+rVV10": 1, "range_over_the_functionals": [1, 6]}}, "in_r²SCAN+rVV10": {"geometry": {"about": "A bond here is a distance within 0.4 Å of the sum of two covalent radii, or 0.3 Å with H.", "binding": "Its N is bonded to 1 Ru of the surface.", "bonds_to_the_surface": {"adsorbate N (which had bonds to 2 C and 1 H) to surface Ru": {"ang": [2.29], "bond_index_ICOBI": [0.32]}}, "height_of_its_lowest_N_over_the_outermost_O_ang": 1.16, "its_most_changed_bonds_free_and_adsorbed_ang": {"C–N": [[1.452, 1.479], [1.452, 1.479]], "C–H": [[1.103, 1.09], [1.103, 1.09], [1.092, 1.096], [1.09, 1.086]]}, "angles_free_and_adsorbed_deg": {"at its bonded N": [[109.4, 109.4, 112.1], [107.5, 107.5, 107.9]]}, "largest_move_in_the_slab_but_for_H_ang": {"Ru": 0.1}, "shortest_distance_to_its_periodic_images_ang": 6.6}, "parts_of_the_energy_eV": {"straining_the_slab": 0.09, "straining_the_adsorbate": 0.06, "joining_the_two_in_those_shapes": -1.82}, "rVV10's_term_within_the_whole_eV": -0.42, "bader_charges_e": {"net_on_the_adsorbate's_atoms": 0.15, "at_its_closest_bonds_before_and_after": {"adsorbate N (which had bonds to 2 C and 1 H)": [-1.03, -1.03], "surface Ru": [-0.01, 0.13]}}, "dipole_of_the_free_adsorbate_debye": 0.97, "work_function_clean_and_covered_eV": [5.29, 4.25], "d_band_centre_of_the_clean_site_from_the_fermi_level_eV": {"Ru": -1.64}, "other_relaxed_structures": [{"binding": "Its N is bonded to 1 Ru of the surface. It donates 1 hydrogen bond.", "closest_bonds": ["adsorbate N (which had bonds to 2 C and 1 H) to surface Ru, 2.29 Å"], "energy_from_the_same_zero_eV": -1.64}, {"binding": "1 of its H is bonded to 1 Ru of the surface. It donates 1 hydrogen bond.", "closest_bonds": ["adsorbate H (which had bonds to 1 C) to surface Ru, 1.90 Å"], "energy_from_the_same_zero_eV": -0.91}], "structure": {"about": "In Å, from the slab's nearest atom, with z along the outward normal.", "cell_ang": [[10.788, 0.0, 0.0], [-5.394, 9.343, 0.0], [0.0, 0.0, 28.0]], "adsorbate": ["C -3.77 2.33 1.85", "N -2.71 1.57 1.16", "C -2.56 0.27 1.85", "H -3.81 3.35 1.46", "H -4.73 1.83 1.68", "H -3.57 2.36 2.92", "H -1.84 2.08 1.28", "H -1.69 -0.27 1.48", "H -3.46 -0.33 1.69", "H -2.44 0.44 2.93"], "nearest_atoms_of_the_slab": ["O 0.00 0.00 0.00", "O -2.70 4.68 0.00", "Ru -2.73 1.55 -1.13", "O -5.41 -0.01 0.00", "Ru -4.14 3.86 -1.15", "Ru -1.43 -0.84 -1.15", "Ru -5.43 1.64 -1.14", "Ru -3.99 -0.84 -1.14", "Ru -1.28 3.85 -1.14", "Ru -0.01 1.64 -1.14", "Ru -6.68 3.84 -1.13"]}}, "as_the_other_functionals_relaxed_it": {"rev-vdW-DF2": {"lattice_longer_by_percent": 0.5, "bond_from_its_N_to_Ru_ang": 2.3}, "vdW-DF2": {"lattice_longer_by_percent": 3.6, "bond_from_its_N_to_Ru_ang": 2.43}}, "orbital_levels_from_the_vacuum_eV": {"about": "An empty level within 1.2 eV of the vacuum is left out.", "r²SCAN+rVV10": {"free_adsorbate": {"highest_filled": -5.28}}}, "runs_below": "They are those on the slab with its adsorbate, and any that ran out of memory. The references' had like inputs, and are left out with their warnings. The first steps were stopped after six on purpose, which the DFT code can call a failure.", "run_times": ["relaxations with a learned potential, and not DFT (78 atoms): 22 s on one shared H100.", "search for poses with the learned potential PET-MAD-S 1.6.0 and D3 (78 atoms): 650 s on 16 vCPUs (Intel Xeon).", "r²SCAN+rVV10 first steps from several poses in the DFT code, 3 runs (78 atoms): 388 to 689 s each on 8 vCPUs (AMD EPYC).", "r²SCAN+rVV10 relaxation, 2 runs (78 atoms): 189 to 274 s each on 8 vCPUs (AMD EPYC).", "r²SCAN+rVV10 single point, 3 runs (78 atoms): 261 to 738 s each on 8 vCPUs (AMD EPYC, Intel Xeon).", "rev-vdW-DF2 relaxation (78 atoms): 177 s on 8 vCPUs (AMD EPYC).", "rev-vdW-DF2 single point (78 atoms): 193 s on 8 vCPUs (Intel Xeon).", "vdW-DF2 relaxation (78 atoms): 538 s on 8 vCPUs (AMD EPYC).", "vdW-DF2 single point (78 atoms): 118 s on 8 vCPUs (AMD EPYC)."]}